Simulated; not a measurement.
{"formula": "MgS2O6·6H2O", "space_group": "P-1", "property": "electric field gradients and quadrupole couplings", "method": {"name": "r²SCAN+rVV10", "program": "dft", "known_error": "In our tests on 74 crystals, 83 quadrupole couplings of various elements lay typically 10% from the measured ones, and within 25% four times in five, though small ones can be far off."}, "notes": ["The gradients are for atoms at rest. Vzz is the tensor's principal value of largest size. A coupling is the size of eQVzz/h, for the isotope's tabulated quadrupole moment Q (Stone, IAEA, INDC(NDS)-0833, 2021). A site's number counts its element's sites in the structure's order.", "Our tests had no ²H. Where water or a CH₃, NH₃ or NH₄ group turns, a measured coupling is an average, and can be far smaller.", "The remaining notes are on the crystal's structure and ground state.", "In a crystal of molecules, the gap in r²SCAN+rVV10 was typically 35 to 45% narrower than by G₀W₀ in our tests."], "structure": {"cell": {"a": 6.362, "b": 6.75, "c": 6.672, "alpha": 101.43, "beta": 95.63, "gamma": 94.6}, "sites": [["Mg", "1a", 0, 0, 0], ["H", "2i", 0.0741, 0.4096, 0.1752], ["H", "2i", 0.1687, 0.6649, 0.8356], ["H", "2i", 0.1969, 0.8438, 0.3007], ["H", "2i", 0.1964, 0.0763, 0.3944], ["H", "2i", 0.3004, 0.1431, 0.8066], ["H", "2i", 0.4018, 0.1576, 0.0308], ["S", "2i", 0.4933, 0.4546, 0.6455], ["O", "2i", 0.0347, 0.7018, 0.8837], ["O", "2i", 0.1325, 0.9662, 0.2834], ["O", "2i", 0.2963, 0.0778, 0.9239], ["O", "2i", 0.2936, 0.5982, 0.2994], ["O", "2i", 0.3291, 0.2831, 0.6026], ["O", "2i", 0.4365, 0.6335, 0.7832]], "relaxed_in": "r²SCAN+rVV10", "starting_structure": "a measured one from the Crystallography Open Database"}, "values": {"sites": {"Mg": {"Vzz_1e21_V_per_m2": -0.179, "asymmetry": 0.72, "Vzz_axis": "at 67° to its shortest bond (to O)", "isotope": "25Mg", "quadrupole_coupling_size_MHz": 0.863, "highest_NQR_line_MHz": 0.239}, "H1": {"Vzz_1e21_V_per_m2": 3.76, "asymmetry": 0.14, "isotope": "2H", "quadrupole_coupling_size_MHz": 0.26, "highest_NQR_line_MHz": 0.204}, "H2": {"Vzz_1e21_V_per_m2": 3.69, "asymmetry": 0.14, "isotope": "2H", "quadrupole_coupling_size_MHz": 0.255, "highest_NQR_line_MHz": 0.2}, "H3": {"Vzz_1e21_V_per_m2": 3.73, "asymmetry": 0.13, "isotope": "2H", "quadrupole_coupling_size_MHz": 0.258, "highest_NQR_line_MHz": 0.202}, "H4": {"Vzz_1e21_V_per_m2": 3.87, "asymmetry": 0.13, "isotope": "2H", "quadrupole_coupling_size_MHz": 0.268, "highest_NQR_line_MHz": 0.209}, "H5": {"Vzz_1e21_V_per_m2": 3.73, "asymmetry": 0.13, "isotope": "2H", "quadrupole_coupling_size_MHz": 0.258, "highest_NQR_line_MHz": 0.202}, "H6": {"Vzz_1e21_V_per_m2": 3.76, "asymmetry": 0.13, "isotope": "2H", "quadrupole_coupling_size_MHz": 0.26, "highest_NQR_line_MHz": 0.203}, "S": {"Vzz_1e21_V_per_m2": -0.64, "asymmetry": 0.43, "isotope": "33S", "quadrupole_coupling_size_MHz": 1.08, "highest_NQR_line_MHz": 0.554}, "O1": {"Vzz_1e21_V_per_m2": -14.5, "asymmetry": 0.73, "isotope": "17O", "quadrupole_coupling_size_MHz": 8.99, "highest_NQR_line_MHz": 2.48}, "O2": {"Vzz_1e21_V_per_m2": -14.5, "asymmetry": 0.75, "isotope": "17O", "quadrupole_coupling_size_MHz": 9.0, "highest_NQR_line_MHz": 2.48}, "O3": {"Vzz_1e21_V_per_m2": -14.1, "asymmetry": 0.77, "isotope": "17O", "quadrupole_coupling_size_MHz": 8.72, "highest_NQR_line_MHz": 2.4}, "O4": {"Vzz_1e21_V_per_m2": 12.3, "asymmetry": 0.17, "isotope": "17O", "quadrupole_coupling_size_MHz": 7.62, "highest_NQR_line_MHz": 2.27}, "O5": {"Vzz_1e21_V_per_m2": 12.4, "asymmetry": 0.37, "isotope": "17O", "quadrupole_coupling_size_MHz": 7.7, "highest_NQR_line_MHz": 2.25}, "O6": {"Vzz_1e21_V_per_m2": 12.3, "asymmetry": 0.16, "isotope": "17O", "quadrupole_coupling_size_MHz": 7.59, "highest_NQR_line_MHz": 2.26}}}, "ground_state": {"method": "r²SCAN+rVV10", "program": "dft", "energy_above_hull_meV_per_atom": 32, "magnetic_order": "none"}, "run_times": {"this_property": ["r²SCAN+rVV10 single point with electric field gradients (27 atoms, 144 k-points): 14 s on 16 vCPUs (AMD EPYC)."]}}